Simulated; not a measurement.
{"material": "amorphous Sc₀.₈Zr₀.₂O₁.₆ on 4H-SiC", "family": "amorphous insulators on GaN and silicon carbide", "design": {"channel": "4H-SiC", "host": "Sc", "guest": "Zr", "share": 0.2, "nitrogen": 0}, "what": "one periodic stack of amorphous Sc₀.₈Zr₀.₂O₁.₆ and 4H-SiC(0001), with two interfaces", "formula": "Sc32Zr8C120H24O76Si120", "method": "Quenched from the melt with the learned potential PET-MAD, and partly relaxed in r²SCAN with the channel's inner planes held. The barriers use this stack's line-up, HSE06 edges for the channel, and dielectric-dependent PBE0 edges for the vibrating glass. The channel is two mirrored halves, whose backs are capped with hydrogen and face each other across a gap.", "check_against_measurements": {"summary": "Barriers for holes were compared with 18 photoemission values from three groups, mostly of simple oxides on GaN. A change of insulator within one group's values was 0.63 eV off, against 1.03 eV for predicting no change, but among the metal oxides alone it was hardly better than predicting no change. Barriers for electrons failed the same check (1.6 eV off, no better than no change), and oxynitrides, the interface's own dipole and the other properties are unchecked.", "properties": {"barrier for holes": {"bar": "missed, with an error in a change of 0.63 eV, where 0.5 was allowed and predicting no change gives 1.03", "least_change_taken_as_resolved": "0.65 eV"}}, "failed": {"barrier for electrons": "an error in a change of 1.63 eV, against a bar of 0.50 and 1.60 for predicting no change"}}, "known_limit": "Against 12 measured cases on GaN and SiC, ten of this method's conduction edges were within about 0.8 eV, as often high as low. MgO's was about 3 eV too low, and that of an oxide of Al and Ti 1.5 eV too high. So a change in the barrier for electrons between insulators was no better than predicting none.", "caveats": ["By our own rule, a cell is partly crystallised if its cations' strongest Bragg peak is over half a perfect crystal's. Glassy ones have 0.15 to 0.4 of it, and some lie between.", "The hybrid's gaps of these glasses can miss those of real films by about 2 eV either way. Silica's is 9.9 eV against a measured 8.9 (Afanas'ev and Stesmans, 2000), and MgO's barriers on GaN are 2.3 eV for holes and 0.1 for electrons, against a measured 1.2 and 2.8 (Supardan and colleagues, 2019)."], "quench_ps": 13.8, "partly_crystallised": false, "strongest_bragg_peak_of_the_cations": 0.432, "barriers_ev": {"electrons": 0.31, "holes": 2.3}, "r2scan_gap_at_one_k_point_ev": 2.449, "largest_force_left_ev_angstrom": 0.071, "structure_from_learned_potential": {"lattice_angstrom": [[9.228, 5.328, 0.0], [-9.228, 5.328, 0.0], [0.0, 0.0, 46.101]], "sites_fractional": [["Si", 0.0035, 0.5018, 0.5946], ["Si", 0.1713, 0.8364, 0.595], ["Si", 0.9992, 0.9979, 0.5939], ["Si", 0.1662, 0.3302, 0.5961], ["Si", 0.3346, 0.6674, 0.5945], ["Si", 0.3352, 0.1681, 0.5945], ["Si", 0.5035, 0.5047, 0.5942], ["Si", 0.6698, 0.8363, 0.595], ["Si", 0.5039, 0.0038, 0.5973], ["Si", 0.6697, 0.334, 0.5945], ["Si", 0.8354, 0.6653, 0.5943], ["Si", 0.8366, 0.1685, 0.5946], ["C", 0.1689, 0.6687, 0.5809], ["C", 0.3374, 0.0025, 0.5815], ["C", 0.1677, 0.1664, 0.5812], ["C", 0.3337, 0.4991, 0.5815], ["C", 0.5016, 0.836, 0.5821], ["C", 0.5025, 0.3361, 0.5814], ["C", 0.6697, 0.6688, 0.5808], ["C", 0.8346, 0.0014, 0.5805], ["C", 0.6681, 0.1672, 0.5813], ["C", 0.8357, 0.4995, 0.5807], ["C", 0.0023, 0.8322, 0.5811], ["C", 0.0036, 0.3352, 0.5814], ["Si", 0.167, 0.6671, 0.54], ["Si", 0.3343, 0.0004, 0.5403], ["Si", 0.1667, 0.1668, 0.5401], ["Si", 0.333, 0.4995, 0.5402], ["Si", 0.5003, 0.8344, 0.5406], ["Si", 0.5004, 0.3338, 0.5401], ["Si", 0.6671, 0.6671, 0.5399], ["Si", 0.8332, 0.0001, 0.5399], ["Si", 0.6665, 0.1664, 0.5403], ["Si", 0.8337, 0.4998, 0.5398], ["Si", 0.0004, 0.8329, 0.54], ["Si", 0.0008, 0.3337, 0.5402], ["C", 0.1667, 0.5, 0.5263], ["C", 0.3333, 0.8333, 0.5263], ["C", 0.1667, 1.0, 0.5263], ["C", 0.3333, 0.3333, 0.5263], ["C", 0.5, 0.6667, 0.5263], ["C", 0.5, 0.1667, 0.5263], ["C", 0.6667, 0.5, 0.5263], ["C", 0.8333, 0.8333, 0.5263], ["C", 0.6667, 1.0, 0.5263], ["C", 0.8333, 0.3333, 0.5263], ["C", 0.0, 0.6667, 0.5263], ["C", 0.0, 0.1667, 0.5263], ["Si", 0.1667, 0.5, 0.4852], ["Si", 0.3333, 0.8333, 0.4852], ["Si", 0.1667, 1.0, 0.4852], ["Si", 0.3333, 0.3333, 0.4852], ["Si", 0.5, 0.6667, 0.4852], ["Si", 0.5, 0.1667, 0.4852], ["Si", 0.6667, 0.5, 0.4852], ["Si", 0.8333, 0.8333, 0.4852], ["Si", 0.6667, 1.0, 0.4852], ["Si", 0.8333, 0.3333, 0.4852], ["Si", 0.0, 0.6667, 0.4852], ["Si", 0.0, 0.1667, 0.4852], ["C", 0.1667, 0.6667, 0.4715], ["C", 0.3333, 0.0, 0.4715], ["C", 0.1667, 0.1667, 0.4715], ["C", 0.3333, 0.5, 0.4715], ["C", 0.5, 0.8333, 0.4715], ["C", 0.5, 0.3333, 0.4715], ["C", 0.6667, 0.6667, 0.4715], ["C", 0.8333, 0.0, 0.4715], ["C", 0.6667, 0.1667, 0.4715], ["C", 0.8333, 0.5, 0.4715], ["C", 0.0, 0.8333, 0.4715], ["C", 0.0, 0.3333, 0.4715], ["Si", 0.1667, 0.6667, 0.4306], ["Si", 0.3333, 0.0, 0.4306], ["Si", 0.1667, 0.1667, 0.4306], ["Si", 0.3333, 0.5, 0.4306], ["Si", 0.5, 0.8333, 0.4306], ["Si", 0.5, 0.3333, 0.4306], ["Si", 0.6667, 0.6667, 0.4306], ["Si", 0.8333, 0.0, 0.4306], ["Si", 0.6667, 0.1667, 0.4306], ["Si", 0.8333, 0.5, 0.4306], ["Si", 0.0, 0.8333, 0.4306], ["Si", 0.0, 0.3333, 0.4306], ["C", 1.0, 0.5, 0.4171], ["C", 0.1667, 0.8333, 0.4171], ["C", 0.0, 0.0, 0.4171], ["C", 0.1667, 0.3333, 0.4171], ["C", 0.3333, 0.6667, 0.4171], ["C", 0.3333, 0.1667, 0.4171], ["C", 0.5, 0.5, 0.4171], ["C", 0.6667, 0.8333, 0.4171], ["C", 0.5, 1.0, 0.4171], ["C", 0.6667, 0.3333, 0.4171], ["C", 0.8333, 0.6667, 0.4171], ["C", 0.8333, 0.1667, 0.4171], ["Si", 1.0, 0.5, 0.376], ["Si", 0.1667, 0.8333, 0.376], ["Si", 0.0, 0.0, 0.376], ["Si", 0.1667, 0.3333, 0.376], ["Si", 0.3333, 0.6667, 0.376], ["Si", 0.3333, 0.1667, 0.376], ["Si", 0.5, 0.5, 0.376], ["Si", 0.6667, 0.8333, 0.376], ["Si", 0.5, 1.0, 0.376], ["Si", 0.6667, 0.3333, 0.376], ["Si", 0.8333, 0.6667, 0.376], ["Si", 0.8333, 0.1667, 0.376], ["C", 0.1667, 0.6667, 0.3623], ["C", 0.3333, 0.0, 0.3623], ["C", 0.1667, 0.1667, 0.3623], ["C", 0.3333, 0.5, 0.3623], ["C", 0.5, 0.8333, 0.3623], ["C", 0.5, 0.3333, 0.3623], ["C", 0.6667, 0.6667, 0.3623], ["C", 0.8333, 0.0, 0.3623], ["C", 0.6667, 0.1667, 0.3623], ["C", 0.8333, 0.5, 0.3623], ["C", 0.0, 0.8333, 0.3623], ["C", 0.0, 0.3333, 0.3623], ["H", 0.1667, 0.6667, 0.3391], ["H", 0.3333, 0.0, 0.3391], ["H", 0.1667, 0.1667, 0.3391], ["H", 0.3333, 0.5, 0.3391], ["H", 0.5, 0.8333, 0.3391], ["H", 0.5, 0.3333, 0.3391], ["H", 0.6667, 0.6667, 0.3391], ["H", 0.8333, 0.0, 0.3391], ["H", 0.6667, 0.1667, 0.3391], ["H", 0.8333, 0.5, 0.3391], ["H", 0.0, 0.8333, 0.3391], ["H", 0.0, 0.3333, 0.3391], ["Si", 0.0022, 0.504, 0.9993], ["Si", 0.166, 0.8368, 0.0005], ["Si", 0.998, 0.0014, 0.0001], ["Si", 0.1654, 0.3334, 0.0004], ["Si", 0.3329, 0.6682, 0.0008], ["Si", 0.3325, 0.1704, 0.0005], ["Si", 0.502, 0.5053, 0.0006], ["Si", 0.6637, 0.8371, 0.0008], ["Si", 0.495, 0.0003, 0.9998], ["Si", 0.6647, 0.3359, 0.9988], ["Si", 0.8335, 0.6694, 0.0014], ["Si", 0.8318, 0.1699, 0.9992], ["C", 0.1662, 0.6692, 0.0135], ["C", 0.3317, 0.0031, 0.0139], ["C", 0.1654, 0.168, 0.0138], ["C", 0.3323, 0.5007, 0.0136], ["C", 0.4975, 0.8355, 0.0142], ["C", 0.5001, 0.3367, 0.0135], ["C", 0.6672, 0.6711, 0.0142], ["C", 0.8318, 0.0035, 0.0134], ["C", 0.6643, 0.168, 0.0125], ["C", 0.8336, 0.5009, 0.0131], ["C", 0.9998, 0.8359, 0.0141], ["C", 0.9992, 0.3359, 0.0132], ["Si", 0.1663, 0.6669, 0.0546], ["Si", 0.3331, 0.0005, 0.0547], ["Si", 0.1664, 0.1668, 0.0547], ["Si", 0.333, 0.4998, 0.0547], ["Si", 0.4995, 0.8338, 0.0548], ["Si", 0.5003, 0.3339, 0.0545], ["Si", 0.6667, 0.6675, 0.0549], ["Si", 0.8331, 0.0009, 0.0545], ["Si", 0.6663, 0.1668, 0.0541], ["Si", 0.8334, 0.4997, 0.0544], ["Si", 0.0001, 0.834, 0.0548], ["Si", 0.9996, 0.3337, 0.0544], ["C", 0.1667, 0.5, 0.0682], ["C", 0.3333, 0.8333, 0.0682], ["C", 0.1667, 1.0, 0.0682], ["C", 0.3333, 0.3333, 0.0682], ["C", 0.5, 0.6667, 0.0682], ["C", 0.5, 0.1667, 0.0682], ["C", 0.6667, 0.5, 0.0682], ["C", 0.8333, 0.8333, 0.0682], ["C", 0.6667, 1.0, 0.0682], ["C", 0.8333, 0.3333, 0.0682], ["C", 0.0, 0.6667, 0.0682], ["C", 0.0, 0.1667, 0.0682], ["Si", 0.1667, 0.5, 0.1092], ["Si", 0.3333, 0.8333, 0.1092], ["Si", 0.1667, 1.0, 0.1092], ["Si", 0.3333, 0.3333, 0.1092], ["Si", 0.5, 0.6667, 0.1092], ["Si", 0.5, 0.1667, 0.1092], ["Si", 0.6667, 0.5, 0.1092], ["Si", 0.8333, 0.8333, 0.1092], ["Si", 0.6667, 1.0, 0.1092], ["Si", 0.8333, 0.3333, 0.1092], ["Si", 0.0, 0.6667, 0.1092], ["Si", 0.0, 0.1667, 0.1092], ["C", 0.1667, 0.6667, 0.1229], ["C", 0.3333, 0.0, 0.1229], ["C", 0.1667, 0.1667, 0.1229], ["C", 0.3333, 0.5, 0.1229], ["C", 0.5, 0.8333, 0.1229], ["C", 0.5, 0.3333, 0.1229], ["C", 0.6667, 0.6667, 0.1229], ["C", 0.8333, 0.0, 0.1229], ["C", 0.6667, 0.1667, 0.1229], ["C", 0.8333, 0.5, 0.1229], ["C", 0.0, 0.8333, 0.1229], ["C", 0.0, 0.3333, 0.1229], ["Si", 0.1667, 0.6667, 0.1639], ["Si", 0.3333, 0.0, 0.1639], ["Si", 0.1667, 0.1667, 0.1639], ["Si", 0.3333, 0.5, 0.1639], ["Si", 0.5, 0.8333, 0.1639], ["Si", 0.5, 0.3333, 0.1639], ["Si", 0.6667, 0.6667, 0.1639], ["Si", 0.8333, 0.0, 0.1639], ["Si", 0.6667, 0.1667, 0.1639], ["Si", 0.8333, 0.5, 0.1639], ["Si", 0.0, 0.8333, 0.1639], ["Si", 0.0, 0.3333, 0.1639], ["C", 1.0, 0.5, 0.1774], ["C", 0.1667, 0.8333, 0.1774], ["C", 0.0, 0.0, 0.1774], ["C", 0.1667, 0.3333, 0.1774], ["C", 0.3333, 0.6667, 0.1774], ["C", 0.3333, 0.1667, 0.1774], ["C", 0.5, 0.5, 0.1774], ["C", 0.6667, 0.8333, 0.1774], ["C", 0.5, 1.0, 0.1774], ["C", 0.6667, 0.3333, 0.1774], ["C", 0.8333, 0.6667, 0.1774], ["C", 0.8333, 0.1667, 0.1774], ["Si", 1.0, 0.5, 0.2185], ["Si", 0.1667, 0.8333, 0.2185], ["Si", 0.0, 0.0, 0.2185], ["Si", 0.1667, 0.3333, 0.2185], ["Si", 0.3333, 0.6667, 0.2185], ["Si", 0.3333, 0.1667, 0.2185], ["Si", 0.5, 0.5, 0.2185], ["Si", 0.6667, 0.8333, 0.2185], ["Si", 0.5, 1.0, 0.2185], ["Si", 0.6667, 0.3333, 0.2185], ["Si", 0.8333, 0.6667, 0.2185], ["Si", 0.8333, 0.1667, 0.2185], ["C", 0.1667, 0.6667, 0.2321], ["C", 0.3333, 0.0, 0.2321], ["C", 0.1667, 0.1667, 0.2321], ["C", 0.3333, 0.5, 0.2321], ["C", 0.5, 0.8333, 0.2321], ["C", 0.5, 0.3333, 0.2321], ["C", 0.6667, 0.6667, 0.2321], ["C", 0.8333, 0.0, 0.2321], ["C", 0.6667, 0.1667, 0.2321], ["C", 0.8333, 0.5, 0.2321], ["C", 0.0, 0.8333, 0.2321], ["C", 0.0, 0.3333, 0.2321], ["H", 0.1667, 0.6667, 0.2554], ["H", 0.3333, 0.0, 0.2554], ["H", 0.1667, 0.1667, 0.2554], ["H", 0.3333, 0.5, 0.2554], ["H", 0.5, 0.8333, 0.2554], ["H", 0.5, 0.3333, 0.2554], ["H", 0.6667, 0.6667, 0.2554], ["H", 0.8333, 0.0, 0.2554], ["H", 0.6667, 0.1667, 0.2554], ["H", 0.8333, 0.5, 0.2554], ["H", 0.0, 0.8333, 0.2554], ["H", 0.0, 0.3333, 0.2554], ["Sc", 0.0532, 0.8295, 0.6994], ["O", 0.1398, 0.6685, 0.8026], ["O", 0.1804, 0.1402, 0.853], ["O", 0.5057, 0.5124, 0.6308], ["Sc", 0.647, 0.3155, 0.7107], ["Sc", 0.5131, 0.992, 0.7597], ["O", 0.5875, 0.7691, 0.911], ["O", 0.4754, 0.9869, 0.9643], ["Zr", 0.6374, 0.325, 0.7855], ["O", 0.9475, 0.7784, 0.7959], ["O", 0.1535, 0.8702, 0.9079], ["O", 0.8314, 0.4928, 0.7891], ["O", 0.6695, 0.5001, 0.6804], ["O", 0.3968, 0.7624, 0.8508], ["Sc", 0.0524, 0.9351, 0.8776], ["O", 0.6282, 0.5802, 0.7918], ["O", 0.7955, 0.3227, 0.6848], ["O", 0.5894, 0.2008, 0.7489], ["O", 0.6809, 0.1808, 0.8038], ["Sc", 0.4366, 0.3517, 0.9348], ["O", 0.04, 0.0974, 0.902], ["O", 0.9012, 0.7651, 0.8559], ["O", 0.1823, 0.0284, 0.7868], ["O", 0.8075, 0.4791, 0.8529], ["Zr", 0.7649, 0.6021, 0.8801], ["O", 0.4339, 0.6111, 0.7378], ["O", 0.5749, 0.7165, 0.689], ["Sc", 0.1727, 0.6748, 0.6564], ["O", 0.5104, 0.0174, 0.6333], ["Sc", 0.4734, 0.4819, 0.8229], ["Sc", 0.5446, 0.1383, 0.8886], ["O", 0.8633, 0.7697, 0.9121], ["O", 0.2908, 0.8459, 0.6862], ["O", 0.3843, 0.9736, 0.7965], ["O", 0.5799, 0.8885, 0.788], ["O", 0.8361, 0.6748, 0.966], ["Sc", 0.7399, 0.8948, 0.7099], ["O", 0.7139, 0.0176, 0.8458], ["O", 0.3029, 0.4071, 0.9108], ["O", 0.0248, 0.3468, 0.912], ["O", 0.8402, 0.173, 0.6297], ["O", 0.6667, 0.3387, 0.9632], ["Zr", 0.1388, 0.278, 0.876], ["Sc", 0.843, 0.4936, 0.6576], ["Sc", 0.2595, 0.7974, 0.8786], ["O", 0.9949, 0.0071, 0.9649], ["O", 0.8294, 0.0685, 0.6851], ["Sc", 0.2344, 0.5898, 0.8284], ["O", 0.3354, 0.1751, 0.9648], ["O", 0.0022, 0.645, 0.6811], ["O", 0.1886, 0.8432, 0.6307], ["O", 0.9986, 0.3053, 0.8504], ["O", 0.3031, 0.4601, 0.854], ["O", 0.7639, 0.8102, 0.7514], ["Sc", 0.0067, 0.0655, 0.6659], ["O", 0.4344, 0.947, 0.9084], ["Sc", 0.9758, 0.9576, 0.7753], ["Sc", 0.8195, 0.6441, 0.7631], ["Sc", 0.7083, 0.1378, 0.6608], ["O", 0.5891, 0.524, 0.9107], ["Zr", 0.4482, 0.5962, 0.8873], ["O", 0.1008, 0.6039, 0.8605], ["O", 0.3017, 0.6603, 0.9082], ["O", 0.0068, 0.5137, 0.6304], ["O", 0.6746, 0.8328, 0.6301], ["O", 0.9372, 0.0962, 0.7921], ["O", 0.1647, 0.8408, 0.9648], ["O", 0.4615, 0.0718, 0.8501], ["O", 0.3244, 0.6558, 0.63], ["Sc", 0.9939, 0.7193, 0.9354], ["Sc", 0.8536, 0.1658, 0.8195], ["O", 0.7451, 0.2566, 0.9], ["Sc", 0.8245, 0.3486, 0.9381], ["Sc", 0.9675, 0.6541, 0.8263], ["Sc", 0.3292, 0.015, 0.6594], ["O", 0.1792, 0.8898, 0.8487], ["O", 0.3184, 0.8176, 0.7464], ["Sc", 0.1776, 0.8288, 0.7748], ["O", 0.8406, 0.1831, 0.963], ["O", 0.6483, 0.4714, 0.7396], ["Sc", 0.6897, 0.6998, 0.9398], ["O", 0.4187, 0.1893, 0.9109], ["O", 0.3853, 0.5837, 0.8018], ["Zr", 0.3822, 0.7492, 0.7108], ["O", 0.8758, 0.8458, 0.6857], ["O", 0.5134, 0.5162, 0.9652], ["O", 0.9924, 0.9898, 0.6287], ["O", 0.8959, 0.5367, 0.9108], ["Sc", 0.7125, 0.7116, 0.6555], ["O", 0.3318, 0.6641, 0.9652], ["O", 0.6718, 0.3384, 0.6305], ["Sc", 0.3183, 0.489, 0.6545], ["Sc", 0.32, 0.009, 0.9375], ["Zr", 0.2948, 0.0764, 0.8239], ["Sc", 0.5014, 0.3389, 0.6548], ["Sc", 0.9949, 0.1555, 0.9399], ["O", 0.0113, 0.5088, 0.9629], ["Sc", 0.5297, 0.5285, 0.7102], ["O", 0.5773, 0.926, 0.724], ["O", 0.4642, 0.2909, 0.8126], ["O", 0.1676, 0.3245, 0.632], ["Zr", 0.5518, 0.6996, 0.7728], ["O", 0.8286, 0.6527, 0.63], ["O", 0.3837, 0.3903, 0.6836], ["Sc", 0.4766, 0.8262, 0.9372], ["O", 0.0223, 0.7998, 0.7426], ["O", 0.1636, 0.0278, 0.682], ["O", 0.1598, 0.3287, 0.9643], ["O", 0.5023, 0.182, 0.6815], ["Sc", 0.188, 0.4994, 0.9367], ["O", 0.345, 0.1733, 0.6303], ["O", 0.5901, 0.5934, 0.8572], ["Sc", 0.9269, 0.4172, 0.8769], ["O", 0.6499, 0.8349, 0.9653], ["O", 0.2519, 0.5782, 0.6849], ["Zr", 0.5288, 0.9499, 0.8272]]}, "structure_after_r2scan": {"lattice_angstrom": [[9.228, 5.328, 0.0], [-9.228, 5.328, 0.0], [0.0, 0.0, 46.101]], "sites_fractional": [["Si", 0.0014, 0.4993, 0.594], ["Si", 0.1694, 0.8335, 0.5945], ["Si", 0.9984, 0.9965, 0.5937], ["Si", 0.1649, 0.3288, 0.5951], ["Si", 0.3332, 0.6649, 0.5941], ["Si", 0.3322, 0.1645, 0.5939], ["Si", 0.5015, 0.5023, 0.5937], ["Si", 0.6688, 0.8339, 0.5949], ["Si", 0.5018, 0.0006, 0.5965], ["Si", 0.6678, 0.3315, 0.5939], ["Si", 0.8338, 0.663, 0.5942], ["Si", 0.8348, 0.1661, 0.5943], ["C", 0.1676, 0.6664, 0.5807], ["C", 0.3355, 0.9998, 0.5811], ["C", 0.1661, 0.1643, 0.5808], ["C", 0.3329, 0.4978, 0.581], ["C", 0.5006, 0.8334, 0.582], ["C", 0.5004, 0.3336, 0.5812], ["C", 0.6684, 0.6668, 0.5807], ["C", 0.8335, 0.9995, 0.5805], ["C", 0.6668, 0.1651, 0.5811], ["C", 0.8341, 0.4978, 0.5805], ["C", 0.0007, 0.8303, 0.5811], ["C", 0.0014, 0.3329, 0.581], ["Si", 0.1667, 0.6667, 0.5399], ["Si", 0.3339, 0.9998, 0.5401], ["Si", 0.1664, 0.1663, 0.5399], ["Si", 0.333, 0.4994, 0.54], ["Si", 0.5002, 0.8338, 0.5405], ["Si", 0.5, 0.3334, 0.5399], ["Si", 0.667, 0.6668, 0.5399], ["Si", 0.833, 0.9998, 0.5399], ["Si", 0.6663, 0.1659, 0.5401], ["Si", 0.8335, 0.4995, 0.5397], ["Si", 0.0001, 0.8325, 0.54], ["Si", 0.0003, 0.3332, 0.54], ["C", 0.1667, 0.5, 0.5263], ["C", 0.3333, 0.8333, 0.5263], ["C", 0.1667, 1.0, 0.5263], ["C", 0.3333, 0.3333, 0.5263], ["C", 0.5, 0.6667, 0.5263], ["C", 0.5, 0.1667, 0.5263], ["C", 0.6667, 0.5, 0.5263], ["C", 0.8333, 0.8333, 0.5263], ["C", 0.6667, 1.0, 0.5263], ["C", 0.8333, 0.3333, 0.5263], ["C", 0.0, 0.6667, 0.5263], ["C", 0.0, 0.1667, 0.5263], ["Si", 0.1667, 0.5, 0.4852], ["Si", 0.3333, 0.8333, 0.4852], ["Si", 0.1667, 1.0, 0.4852], ["Si", 0.3333, 0.3333, 0.4852], ["Si", 0.5, 0.6667, 0.4852], ["Si", 0.5, 0.1667, 0.4852], ["Si", 0.6667, 0.5, 0.4852], ["Si", 0.8333, 0.8333, 0.4852], ["Si", 0.6667, 1.0, 0.4852], ["Si", 0.8333, 0.3333, 0.4852], ["Si", 0.0, 0.6667, 0.4852], ["Si", 0.0, 0.1667, 0.4852], ["C", 0.1667, 0.6667, 0.4715], ["C", 0.3333, 0.0, 0.4715], ["C", 0.1667, 0.1667, 0.4715], ["C", 0.3333, 0.5, 0.4715], ["C", 0.5, 0.8333, 0.4715], ["C", 0.5, 0.3333, 0.4715], ["C", 0.6667, 0.6667, 0.4715], ["C", 0.8333, 0.0, 0.4715], ["C", 0.6667, 0.1667, 0.4715], ["C", 0.8333, 0.5, 0.4715], ["C", 0.0, 0.8333, 0.4715], ["C", 0.0, 0.3333, 0.4715], ["Si", 0.1667, 0.6667, 0.4306], ["Si", 0.3333, 0.0, 0.4306], ["Si", 0.1667, 0.1667, 0.4306], ["Si", 0.3333, 0.5, 0.4306], ["Si", 0.5, 0.8333, 0.4306], ["Si", 0.5, 0.3333, 0.4306], ["Si", 0.6667, 0.6667, 0.4306], ["Si", 0.8333, 0.0, 0.4306], ["Si", 0.6667, 0.1667, 0.4306], ["Si", 0.8333, 0.5, 0.4306], ["Si", 0.0, 0.8333, 0.4306], ["Si", 0.0, 0.3333, 0.4306], ["C", 1.0, 0.5, 0.4171], ["C", 0.1667, 0.8333, 0.4171], ["C", 0.0, 0.0, 0.4171], ["C", 0.1667, 0.3333, 0.4171], ["C", 0.3333, 0.6667, 0.4171], ["C", 0.3333, 0.1667, 0.4171], ["C", 0.5, 0.5, 0.4171], ["C", 0.6667, 0.8333, 0.4171], ["C", 0.5, 1.0, 0.4171], ["C", 0.6667, 0.3333, 0.4171], ["C", 0.8333, 0.6667, 0.4171], ["C", 0.8333, 0.1667, 0.4171], ["Si", 1.0, 0.5, 0.376], ["Si", 0.1667, 0.8333, 0.376], ["Si", 0.0, 0.0, 0.376], ["Si", 0.1667, 0.3333, 0.376], ["Si", 0.3333, 0.6667, 0.376], ["Si", 0.3333, 0.1667, 0.376], ["Si", 0.5, 0.5, 0.376], ["Si", 0.6667, 0.8333, 0.376], ["Si", 0.5, 1.0, 0.376], ["Si", 0.6667, 0.3333, 0.376], ["Si", 0.8333, 0.6667, 0.376], ["Si", 0.8333, 0.1667, 0.376], ["C", 0.1667, 0.6667, 0.3623], ["C", 0.3333, 0.0, 0.3623], ["C", 0.1667, 0.1667, 0.3623], ["C", 0.3333, 0.5, 0.3623], ["C", 0.5, 0.8333, 0.3623], ["C", 0.5, 0.3333, 0.3623], ["C", 0.6667, 0.6667, 0.3623], ["C", 0.8333, 0.0, 0.3623], ["C", 0.6667, 0.1667, 0.3623], ["C", 0.8333, 0.5, 0.3623], ["C", 0.0, 0.8333, 0.3623], ["C", 0.0, 0.3333, 0.3623], ["H", 0.1667, 0.6667, 0.3391], ["H", 0.3333, 0.0, 0.3391], ["H", 0.1667, 0.1667, 0.3391], ["H", 0.3333, 0.5, 0.3391], ["H", 0.5, 0.8333, 0.3391], ["H", 0.5, 0.3333, 0.3391], ["H", 0.6667, 0.6667, 0.3391], ["H", 0.8333, 0.0, 0.3391], ["H", 0.6667, 0.1667, 0.3391], ["H", 0.8333, 0.5, 0.3391], ["H", 0.0, 0.8333, 0.3391], ["H", 0.0, 0.3333, 0.3391], ["Si", 0.0024, 0.5025, 0.9994], ["Si", 0.1664, 0.8354, 0.0002], ["Si", 0.9977, 0.9992, 0.0], ["Si", 0.1651, 0.3315, 0.0006], ["Si", 0.3325, 0.6664, 0.0008], ["Si", 0.3317, 0.1672, 0.0001], ["Si", 0.5011, 0.5031, 0.0003], ["Si", 0.664, 0.8354, 0.0006], ["Si", 0.4955, 0.998, 0.9995], ["Si", 0.6633, 0.3343, 0.9989], ["Si", 0.8339, 0.6676, 0.0014], ["Si", 0.8319, 0.1687, 0.9993], ["C", 0.1664, 0.6681, 0.0134], ["C", 0.3323, 0.0014, 0.0137], ["C", 0.1653, 0.1659, 0.0137], ["C", 0.3322, 0.4992, 0.0135], ["C", 0.4978, 0.8338, 0.014], ["C", 0.4988, 0.3346, 0.0133], ["C", 0.6671, 0.6692, 0.0139], ["C", 0.8317, 0.002, 0.0132], ["C", 0.6641, 0.1667, 0.0123], ["C", 0.8332, 0.4991, 0.013], ["C", 0.0, 0.8344, 0.014], ["C", 0.9993, 0.3345, 0.0133], ["Si", 0.1663, 0.6667, 0.0546], ["Si", 0.3332, 0.0002, 0.0546], ["Si", 0.1665, 0.1664, 0.0546], ["Si", 0.3331, 0.4995, 0.0546], ["Si", 0.4995, 0.8335, 0.0547], ["Si", 0.4999, 0.3334, 0.0544], ["Si", 0.6667, 0.6672, 0.0548], ["Si", 0.8329, 0.0005, 0.0544], ["Si", 0.6661, 0.1665, 0.054], ["Si", 0.8334, 0.4993, 0.0543], ["Si", 0.0002, 0.8338, 0.0547], ["Si", 0.9997, 0.3335, 0.0544], ["C", 0.1667, 0.5, 0.0682], ["C", 0.3333, 0.8333, 0.0682], ["C", 0.1667, 1.0, 0.0682], ["C", 0.3333, 0.3333, 0.0682], ["C", 0.5, 0.6667, 0.0682], ["C", 0.5, 0.1667, 0.0682], ["C", 0.6667, 0.5, 0.0682], ["C", 0.8333, 0.8333, 0.0682], ["C", 0.6667, 1.0, 0.0682], ["C", 0.8333, 0.3333, 0.0682], ["C", 0.0, 0.6667, 0.0682], ["C", 0.0, 0.1667, 0.0682], ["Si", 0.1667, 0.5, 0.1092], ["Si", 0.3333, 0.8333, 0.1092], ["Si", 0.1667, 1.0, 0.1092], ["Si", 0.3333, 0.3333, 0.1092], ["Si", 0.5, 0.6667, 0.1092], ["Si", 0.5, 0.1667, 0.1092], ["Si", 0.6667, 0.5, 0.1092], ["Si", 0.8333, 0.8333, 0.1092], ["Si", 0.6667, 1.0, 0.1092], ["Si", 0.8333, 0.3333, 0.1092], ["Si", 0.0, 0.6667, 0.1092], ["Si", 0.0, 0.1667, 0.1092], ["C", 0.1667, 0.6667, 0.1229], ["C", 0.3333, 0.0, 0.1229], ["C", 0.1667, 0.1667, 0.1229], ["C", 0.3333, 0.5, 0.1229], ["C", 0.5, 0.8333, 0.1229], ["C", 0.5, 0.3333, 0.1229], ["C", 0.6667, 0.6667, 0.1229], ["C", 0.8333, 0.0, 0.1229], ["C", 0.6667, 0.1667, 0.1229], ["C", 0.8333, 0.5, 0.1229], ["C", 0.0, 0.8333, 0.1229], ["C", 0.0, 0.3333, 0.1229], ["Si", 0.1667, 0.6667, 0.1639], ["Si", 0.3333, 0.0, 0.1639], ["Si", 0.1667, 0.1667, 0.1639], ["Si", 0.3333, 0.5, 0.1639], ["Si", 0.5, 0.8333, 0.1639], ["Si", 0.5, 0.3333, 0.1639], ["Si", 0.6667, 0.6667, 0.1639], ["Si", 0.8333, 0.0, 0.1639], ["Si", 0.6667, 0.1667, 0.1639], ["Si", 0.8333, 0.5, 0.1639], ["Si", 0.0, 0.8333, 0.1639], ["Si", 0.0, 0.3333, 0.1639], ["C", 1.0, 0.5, 0.1774], ["C", 0.1667, 0.8333, 0.1774], ["C", 0.0, 0.0, 0.1774], ["C", 0.1667, 0.3333, 0.1774], ["C", 0.3333, 0.6667, 0.1774], ["C", 0.3333, 0.1667, 0.1774], ["C", 0.5, 0.5, 0.1774], ["C", 0.6667, 0.8333, 0.1774], ["C", 0.5, 1.0, 0.1774], ["C", 0.6667, 0.3333, 0.1774], ["C", 0.8333, 0.6667, 0.1774], ["C", 0.8333, 0.1667, 0.1774], ["Si", 1.0, 0.5, 0.2185], ["Si", 0.1667, 0.8333, 0.2185], ["Si", 0.0, 0.0, 0.2185], ["Si", 0.1667, 0.3333, 0.2185], ["Si", 0.3333, 0.6667, 0.2185], ["Si", 0.3333, 0.1667, 0.2185], ["Si", 0.5, 0.5, 0.2185], ["Si", 0.6667, 0.8333, 0.2185], ["Si", 0.5, 1.0, 0.2185], ["Si", 0.6667, 0.3333, 0.2185], ["Si", 0.8333, 0.6667, 0.2185], ["Si", 0.8333, 0.1667, 0.2185], ["C", 0.1667, 0.6667, 0.2321], ["C", 0.3333, 0.0, 0.2321], ["C", 0.1667, 0.1667, 0.2321], ["C", 0.3333, 0.5, 0.2321], ["C", 0.5, 0.8333, 0.2321], ["C", 0.5, 0.3333, 0.2321], ["C", 0.6667, 0.6667, 0.2321], ["C", 0.8333, 0.0, 0.2321], ["C", 0.6667, 0.1667, 0.2321], ["C", 0.8333, 0.5, 0.2321], ["C", 0.0, 0.8333, 0.2321], ["C", 0.0, 0.3333, 0.2321], ["H", 0.1667, 0.6667, 0.2554], ["H", 0.3333, 0.0, 0.2554], ["H", 0.1667, 0.1667, 0.2554], ["H", 0.3333, 0.5, 0.2554], ["H", 0.5, 0.8333, 0.2554], ["H", 0.5, 0.3333, 0.2554], ["H", 0.6667, 0.6667, 0.2554], ["H", 0.8333, 0.0, 0.2554], ["H", 0.6667, 0.1667, 0.2554], ["H", 0.8333, 0.5, 0.2554], ["H", 0.0, 0.8333, 0.2554], ["H", 0.0, 0.3333, 0.2554], ["Sc", 0.0412, 0.8136, 0.7001], ["O", 0.1254, 0.6507, 0.8035], ["O", 0.1654, 0.127, 0.8536], ["O", 0.5031, 0.5084, 0.6305], ["Sc", 0.6365, 0.3018, 0.709], ["Sc", 0.5003, 0.9784, 0.7604], ["O", 0.5879, 0.7579, 0.9107], ["O", 0.4781, 0.9823, 0.9638], ["Zr", 0.6052, 0.3094, 0.7808], ["O", 0.923, 0.7449, 0.7969], ["O", 0.1571, 0.8693, 0.9075], ["O", 0.806, 0.4506, 0.7821], ["O", 0.6604, 0.4871, 0.6803], ["O", 0.39, 0.7574, 0.8483], ["Sc", 0.0366, 0.9239, 0.88], ["O", 0.6075, 0.5485, 0.7911], ["O", 0.7877, 0.3107, 0.6839], ["O", 0.5548, 0.1765, 0.7457], ["O", 0.6466, 0.1495, 0.7982], ["Sc", 0.4472, 0.3405, 0.9354], ["O", 0.027, 0.0889, 0.9023], ["O", 0.8829, 0.7614, 0.8568], ["O", 0.1469, 0.0033, 0.7878], ["O", 0.8129, 0.4775, 0.8531], ["Zr", 0.7602, 0.5926, 0.8809], ["O", 0.4207, 0.5936, 0.738], ["O", 0.5641, 0.701, 0.689], ["Sc", 0.169, 0.6679, 0.6556], ["O", 0.506, 0.0112, 0.6324], ["Sc", 0.4587, 0.4599, 0.8238], ["Sc", 0.558, 0.1197, 0.8859], ["O", 0.8654, 0.766, 0.9122], ["O", 0.29, 0.8379, 0.6854], ["O", 0.3599, 0.9581, 0.7965], ["O", 0.5528, 0.8598, 0.7897], ["O", 0.8375, 0.6709, 0.9658], ["Sc", 0.726, 0.8768, 0.7106], ["O", 0.6813, 0.0648, 0.8512], ["O", 0.3022, 0.3892, 0.9112], ["O", 0.0284, 0.3446, 0.9117], ["O", 0.8353, 0.1678, 0.6295], ["O", 0.661, 0.3372, 0.9631], ["Zr", 0.1308, 0.2699, 0.8766], ["Sc", 0.8379, 0.4836, 0.6569], ["Sc", 0.2645, 0.8018, 0.8774], ["O", 0.9935, 0.0026, 0.9648], ["O", 0.8098, 0.047, 0.6851], ["Sc", 0.2257, 0.5761, 0.8291], ["O", 0.3344, 0.1678, 0.9643], ["O", 0.9971, 0.6366, 0.6802], ["O", 0.1847, 0.8369, 0.6302], ["O", 0.9963, 0.3066, 0.8499], ["O", 0.2965, 0.4503, 0.8551], ["O", 0.7517, 0.7947, 0.7536], ["Sc", 0.9897, 0.0435, 0.6666], ["O", 0.4383, 0.9357, 0.9078], ["Sc", 0.9344, 0.9277, 0.7827], ["Sc", 0.8071, 0.6199, 0.7624], ["Sc", 0.6972, 0.1243, 0.6596], ["O", 0.5914, 0.5166, 0.9115], ["Zr", 0.4445, 0.578, 0.8888], ["O", 0.1039, 0.6032, 0.8622], ["O", 0.3047, 0.6498, 0.9079], ["O", 0.0026, 0.5085, 0.6298], ["O", 0.6738, 0.8285, 0.6301], ["O", 0.8891, 0.0578, 0.8025], ["O", 0.1673, 0.8396, 0.9645], ["O", 0.4164, 0.0373, 0.8525], ["O", 0.3217, 0.6511, 0.6297], ["Sc", 0.9971, 0.7179, 0.9359], ["Sc", 0.8302, 0.1779, 0.8209], ["O", 0.7486, 0.2568, 0.9012], ["Sc", 0.8217, 0.3464, 0.9392], ["Sc", 0.9788, 0.6649, 0.8313], ["Sc", 0.3186, 0.0054, 0.6589], ["O", 0.1484, 0.865, 0.8475], ["O", 0.3015, 0.803, 0.7466], ["Sc", 0.1562, 0.8076, 0.775], ["O", 0.8406, 0.1821, 0.963], ["O", 0.6258, 0.4505, 0.739], ["Sc", 0.6897, 0.6936, 0.9405], ["O", 0.4396, 0.1846, 0.9106], ["O", 0.3661, 0.5549, 0.8017], ["Zr", 0.3683, 0.7358, 0.7115], ["O", 0.8645, 0.8306, 0.6862], ["O", 0.5116, 0.5123, 0.9648], ["O", 0.9936, 0.9879, 0.6286], ["O", 0.8964, 0.5349, 0.9113], ["Sc", 0.7003, 0.6978, 0.655], ["O", 0.3311, 0.6604, 0.9651], ["O", 0.6675, 0.3335, 0.6298], ["Sc", 0.3134, 0.4829, 0.654], ["Sc", 0.3289, 0.0059, 0.9368], ["Zr", 0.2694, 0.0599, 0.8241], ["Sc", 0.4949, 0.3298, 0.6535], ["Sc", 0.9941, 0.1525, 0.9408], ["O", 0.0114, 0.5066, 0.9628], ["Sc", 0.5138, 0.5105, 0.7096], ["O", 0.5648, 0.9071, 0.7258], ["O", 0.4387, 0.2669, 0.8122], ["O", 0.1676, 0.3256, 0.6307], ["Zr", 0.5327, 0.6757, 0.7736], ["O", 0.8234, 0.6466, 0.6299], ["O", 0.3737, 0.3761, 0.6824], ["Sc", 0.4785, 0.8176, 0.9371], ["O", 0.003, 0.7633, 0.7426], ["O", 0.1511, 0.011, 0.682], ["O", 0.1582, 0.3249, 0.9645], ["O", 0.4954, 0.172, 0.6797], ["Sc", 0.1893, 0.4947, 0.9375], ["O", 0.3384, 0.1656, 0.6297], ["O", 0.5812, 0.5714, 0.8577], ["Sc", 0.9299, 0.4164, 0.8785], ["O", 0.6514, 0.8318, 0.9649], ["O", 0.2436, 0.5685, 0.6847], ["Zr", 0.5096, 0.948, 0.8258]]}, "definitions": "The barrier for holes is the channel's valence edge less the insulator's, and that for electrons is the insulator's conduction edge less the channel's. By our own rule, the glass's valence edge passes over one filled level for every 20 anions, which in oxides usually puts it 0.2 to 0.7 eV under the highest, and with nitrogen can put it further. Its conduction edge passes over up to as many empty levels that are spread over fewer than ten atoms.", "run_times": ["r²SCAN and HSE06 on the channel's crystal (8 atoms): 8 s on 16 vCPUs (Intel Xeon).", "melt, quench and vibrations of the glass with PET-MAD, 6 runs (104 atoms): 4,457 to 4,699 s each on 4 vCPUs (AMD EPYC).", "r²SCAN relaxation of the glass in the DFT code, 6 runs (104 atoms): 127 to 470 s each on 16 vCPUs (AMD EPYC, Intel Xeon).", "levels of the glass in the DFT code, once with HSE06 and twice with dielectric-dependent PBE0, 6 runs (104 atoms): 220 to 714 s each on 16 vCPUs (AMD EPYC, Intel Xeon).", "melt and quench of the insulator on the channel with PET-MAD, 10 runs (284 atoms): 745 to 1,424 s each on 16 vCPUs (AMD EPYC, Intel Xeon).", "r²SCAN relaxation of the stack in the DFT code, 10 runs (380 atoms): 248 to 356 s each on 16 vCPUs (AMD EPYC, Intel Xeon)."]}